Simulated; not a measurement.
{"formula": "C18H54B2P2Si4", "space_group": "P-1", "property": "Bader charges", "method": {"name": "r²SCAN+rVV10, with Bader's analysis of the density", "program": "our DFT code", "known_error": "In our tests on over 100 crystals, our DFT code's and VASP's mean charges of an element differed by 0.01 e in the median, and by about 0.3 e at most, in perchlorates, where our DFT code's match a calculation with all the electrons."}, "notes": ["Sites are numbered by element in the order of the structure's list, and are given only where an element's atoms differ by 0.05 e or more.", "A Bader charge is not an oxidation state: in a salt it's usually smaller, and in an alloy it also counts how the atoms share the space.", "Our own script averages the atoms' charges, and gives any maximum of the density on a bond between two like atoms of a non-metal or metalloid to those atoms.", "The remaining notes are on the crystal's structure and ground state.", "In a crystal of molecules, the gap in r²SCAN+rVV10 was typically 35 to 45% narrower than by G₀W₀ in our tests."], "structure": {"cell": {"a": 6.477, "b": 8.566, "c": 12.975, "alpha": 82.28, "beta": 84.52, "gamma": 78.19}, "sites": [["Si", "2i", 0.1241, 0.4683, 0.1639], ["Si", "2i", 0.2855, 0.0853, 0.2003], ["B", "2i", 0.3857, 0.752, 0.6426], ["C", "2i", 0.0214, 0.4257, 0.0411], ["C", "2i", 0.0775, 0.0231, 0.1335], ["C", "2i", 0.083, 0.3727, 0.7785], ["C", "2i", 0.171, 0.2784, 0.2609], ["C", "2i", 0.1989, 0.1733, 0.4818], ["C", "2i", 0.2327, 0.4934, 0.4118], ["C", "2i", 0.3738, 0.5469, 0.1275], ["C", "2i", 0.3691, 0.9106, 0.301], ["C", "2i", 0.483, 0.8842, 0.8926], ["P", "2i", 0.3117, 0.2928, 0.3729], ["H", "2i", 0.0158, 0.2968, 0.7351], ["H", "2i", 0.0572, 0.9921, 0.8113], ["H", "2i", 0.0103, 0.2662, 0.2925], ["H", "2i", 0.0184, 0.1052, 0.0665], ["H", "2i", 0.0265, 0.2007, 0.4823], ["H", "2i", 0.0616, 0.5321, 0.4175], ["H", "2i", 0.1235, 0.6219, 0.9371], ["H", "2i", 0.1347, 0.3293, 0.0076], ["H", "2i", 0.143, 0.9064, 0.1062], ["H", "2i", 0.1682, 0.2932, 0.8404], ["H", "2i", 0.199, 0.4268, 0.7266], ["H", "2i", 0.2473, 0.2027, 0.554], ["H", "2i", 0.2547, 0.0452, 0.478], ["H", "2i", 0.2334, 0.8799, 0.3506], ["H", "2i", 0.2935, 0.4917, 0.4877], ["H", "2i", 0.3025, 0.5793, 0.357], ["H", "2i", 0.3426, 0.6552, 0.0718], ["H", "2i", 0.3164, 0.8873, 0.6629], ["H", "2i", 0.3344, 0.7297, 0.5587], ["H", "2i", 0.3409, 0.652, 0.7121], ["H", "2i", 0.3761, 0.8273, 0.857], ["H", "2i", 0.4394, 0.5778, 0.1947], ["H", "2i", 0.3934, 0.9988, 0.9148], ["H", "2i", 0.44, 0.8071, 0.2597], ["H", "2i", 0.4673, 0.1912, 0.0358], ["H", "2i", 0.496, 0.4593, 0.0914], ["H", "2i", 0.4861, 0.9291, 0.3507]], "relaxed_in": "r²SCAN+rVV10", "starting_structure": "a measured one from the Crystallography Open Database"}, "values": {"mean_charges_e": {"Si": 2.9, "B": 1.72, "C": -0.89, "P": 1.67, "H": -0.04}, "charges_of_unlike_sites_e": {"C1": -0.71, "C2": -0.79, "C3": -0.78, "C4": -2.03, "C5": -0.7, "C6": -0.69, "C7": -0.79, "C8": -0.78, "C9": -0.79, "H1": 0.02, "H2": 0.03, "H3": 0.08, "H4": 0.02, "H5": 0.06, "H6": 0.04, "H7": 0.0, "H8": 0.0, "H9": 0.01, "H10": 0.01, "H11": 0.03, "H12": 0.04, "H13": 0.07, "H14": 0.01, "H15": 0.06, "H16": 0.05, "H17": 0.01, "H18": -0.62, "H19": -0.61, "H20": -0.61, "H21": 0.04, "H22": 0.02, "H23": 0.02, "H24": 0.01, "H25": 0.0, "H26": 0.03, "H27": 0.03}, "mean_basin_volumes_Å3": {"Si": 4.6, "B": 4.0, "C": 13.5, "P": 10.3, "H": 7.4}}, "ground_state": {"method": "r²SCAN+rVV10", "program": "our DFT code", "energy_above_hull_meV_per_atom": 65, "magnetic_order": "none"}, "notes_on_the_results": {"notes": ["The remaining notes are on the crystal's structure and ground state.", "Its volume ends 7% smaller than in the measured structure from which it began. The calculation leaves out thermal and zero-point expansion."]}, "run_times": {"this_property": ["Our DFT code, r²SCAN+rVV10 single point with Bader charges (80 atoms, 72 k-points): 28 s on 16 vCPUs (AMD EPYC)."]}}